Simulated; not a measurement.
{"formula": "Sc6AuSb2", "space_group": "P-62m", "property": "Bader charges", "method": {"name": "r²SCAN, with Bader's analysis of the density", "program": "our DFT code", "known_error": "In our tests on over 100 crystals, our DFT code's and VASP's mean charges of an element differed by 0.01 e in the median, and by about 0.3 e at most, in perchlorates, where our DFT code's match a calculation with all the electrons."}, "notes": ["A Bader charge is not an oxidation state: in a salt it's usually smaller, and in an alloy it also counts how the atoms share the space.", "Our own script averages the atoms' charges, and gives any maximum of the density on a bond between two like atoms of a non-metal or metalloid to those atoms.", "Electrons between the atoms, as in an electride, count as an atom's unless the density has a maximum there.", "The values leave out spin–orbit coupling.", "The remaining notes are on the crystal's structure and ground state.", "r²SCAN can give a metal moments that are too large, or that the real one lacks, and can choose the wrong order."], "values": {"mean_charges_e": {"Sc": 1.32, "Au": -3.33, "Sb": -2.31}, "mean_basin_volumes_Å3": {"Sc": 14.1, "Au": 40.3, "Sb": 41.0}}, "structure": {"cell": {"a": 7.715, "c": 4.015}, "sites": [["Sc", "3f", 0.4037, 0, 0], ["Sc", "3g", 0.7542, 0, 0.5], ["Au", "1a", 0, 0, 0], ["Sb", "2d", "1/3", "2/3", 0.5]], "relaxed_in": "r²SCAN", "starting_structure": "a calculated one from the Alexandria database"}, "ground_state": {"method": "r²SCAN", "program": "our DFT code", "energy_above_hull_meV_per_atom": 35, "magnetic_order": "ferromagnetic"}, "run_times": {"this_property": ["Our DFT code, r²SCAN single point with Bader charges (9 atoms, 576 k-points, spin-polarised): 2.6 min on 4 vCPUs (AMD EPYC)."]}}